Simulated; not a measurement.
{"formula": "La2ZrS5", "space_group": "Pnma", "property": "pair of antisites", "of": {"defect": "La and Zr on each other's sites", "charge": 0}, "method": {"name": "r²SCAN supercell, relaxed in a fixed cell", "program": "dft", "known_error": "It wasn't checked against measurement; in our tests larger cells changed it by up to 0.52 eV, and may change it by more where the two atoms aren't neighbours or leave their sites."}, "notes": ["Two nearby atoms of unlike elements, from among La and Zr, were exchanged in a supercell of 64 atoms that repeats every 11.1 Å, and all atoms were relaxed in the fixed cell.", "Only the neutral defect was calculated, though in a crystal with a gap a charged one may cost less.", "The remaining notes are on the crystal's structure and ground state.", "The gap in r²SCAN is typically 20 to 30% too narrow, by our tests."], "values": {"energy_to_exchange_two_nearby_atoms_eV": 1.75}, "structure": {"cell": {"a": 11.599, "b": 8.224, "c": 7.445}, "sites": [["La", "8d", 0.1724, 0.0013, 0.0529], ["Zr", "4c", 0.0093, 0.25, 0.5729], ["S", "4c", 0.0046, 0.25, 0.9417], ["S", "4c", 0.19, 0.25, 0.3576], ["S", "4c", 0.2932, 0.25, 0.8368], ["S", "8d", 0.0762, 0.5339, 0.6739]], "relaxed_in": "r²SCAN", "starting_structure": "a measured one from the Crystallography Open Database"}, "ground_state": {"method": "r²SCAN", "program": "dft", "energy_above_hull_meV_per_atom": 0, "magnetic_order": "none"}, "notes_on_the_results": {"notes": ["The cheapest pair is La–Zr (4.23 Å), whose exchange takes 1.75 eV.", "The mean distance to the atoms that were nearest to each site goes from 2.99 to 2.82 Å with Zr on La's site (8 S, which end at 2.57 to 3.43 Å) and from 2.66 to 2.87 Å with La on Zr's site (7 S). Those atoms are each site's nearest before the swap, and needn't be so afterwards. The distances that shorten by 0.4 Å or more, to under 3.6 Å, are 2 S–Zr from 3.03 to 2.61 Å.", "The crystal's gap in r²SCAN is 1.42 eV, and the swap leaves no level deep in it, and no free electrons or holes.", "A learned potential (PET-OMat) gave DFT its first guesses, and found no other low minimum by pushing the atoms around this pair, leaving aside any in which it goes back. Also relaxed: La–Zr (4.53 Å), 0.03 eV higher; La–Zr (4.06 Å), 0.11 eV higher; La–Zr (4.51 Å), 0.14 eV higher."]}, "run_times": {"this_property": ["The learned potential PET-OMat, relaxations of a supercell with an antisite pair (64 atoms, 4 defect positions): 28 s on 16 vCPUs (AMD EPYC).", "r²SCAN relaxation in a fixed cell, 5 runs (64 atoms, 4 k-points, 5 steps): 22 to 27 s each on 16 vCPUs (AMD EPYC), summing to 2.0 min.", "r²SCAN single point, 12 runs (64 atoms): from 23 s (4 k-points, spin-polarised) to 53 s (16 k-points) on 16 vCPUs (AMD EPYC), summing to 6.3 min.", "r²SCAN single point, 2 runs (32 atoms): 18 s (8 k-points) and 30 s (32 k-points) on 4 vCPUs (AMD EPYC).", "Together these used 2.4 vCPU-hours.", "Its runs, timed or not, include those on the perfect crystal."]}}